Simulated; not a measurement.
{"formula": "MgPo(BO3)2", "space_group": "R-3", "property": "relaxed structure and formation energy", "method": {"name": "r²SCAN", "program": "our DFT code", "known_error": "On oxides and halides in our tests, it missed measured formation enthalpies by 0.07 eV per atom and volumes by 1% on average."}, "notes": ["A learned potential took the relaxation's first steps, and DFT finished it. No distortion of lower symmetry was looked for, except any that an order of spins or orbitals brings, so the crystal may be unstable against one.", "The values with spin–orbit coupling rest on a further run, with no atom moved. All the others leave it out. In our tests on six compounds, our DFT code and VASP differed by 0.01 eV per atom on average in the coupling's effect on the formation energy.", "The hull is built from a list of measured and predicted phases of these elements, in the same method. Most of those were relaxed by a learned potential and then loosely by DFT, which in a few left the potential's cell as it was.", "Without spin–orbit coupling, which lowers free atoms of Tl, Pb, Bi and Po, the cohesive energy is too high.", "The density takes Po's mass number as 209.", "Our list of phases has no other structure of this formula, so none was compared.", "Nearly all the compounds of Po from which the hull is built are copies of like elements' compounds, so a missing competing phase is likelier than usual.", "Polonium has no stable isotope, so this crystal is radioactive.", "Without spin–orbit coupling, the gap in r²SCAN of a compound of Pb, Bi or Po can be far wider than the real one, as it is in PbTe and Bi₂Te₃.", "With spin–orbit coupling a gap in r²SCAN is usually too narrow, so it needn't be nearer the real one than the gap without."], "structure": {"cell": {"a": 4.854, "c": 15.577}, "sites": [["Mg", "3a", 0, 0, 0], ["B", "6c", 0, 0, 0.2538], ["Po", "3b", 0, 0, 0.5], ["O", "18f", 0.0209, 0.2936, 0.7471]], "relaxed_in": "r²SCAN", "before_relaxation": {"source": "a guess, made by putting other elements into another crystal's structure, with its cell estimated from like compounds, by learned potentials and a fit to DFT's volumes", "space_group": "R-3", "cell": {"a": 4.887, "c": 15.546}, "sites": [["Mg", "3a", 0, 0, 0], ["B", "6c", 0, 0, 0.2543], ["Po", "3b", 0, 0, 0.5], ["O", "18f", 0.025, 0.2937, 0.7465]]}}, "values": {"formation_energy_eV_per_atom": -2.255, "energy_above_hull_meV_per_atom": 4, "cohesive_energy_eV_per_atom": 5.59, "band_gap_eV": 4.32, "gap_is_direct": false, "least_direct_gap_eV": 4.52, "density_g_per_cm3": 5.5, "volume_Å3_per_atom": 10.59, "magnetic_order": "none", "formation_energy_with_spin_orbit_eV_per_atom": -2.183, "band_gap_with_spin_orbit_eV": 3.06, "least_direct_gap_with_spin_orbit_eV": 3.2, "dimensions_of_bonding": 3, "is_polar": false, "nearest_neighbours_Å": {"B–O": 1.38, "Mg–O": 2.1, "Po–O": 2.27}, "neighbours": {"Mg": "6 O at 2.10 Å [MgO₆ octahedron]", "B": "3 O at 1.38 Å", "Po": "6 O at 2.27 Å [PoO₆ octahedron]", "O": "1 B at 1.38 Å, 1 Mg at 2.10 Å and 1 Po at 2.27 Å"}, "shortest_distances_of_other_pairs_Å": {"Mg–Po": 3.82}, "lowest_mixture_of_other_formulas": [{"formula": "MgB4O7", "space_group": "Pbca", "share_of_atoms": 0.4, "formation_energy_eV_per_atom": -2.694, "structure_is_from": "the Materials Project"}, {"formula": "PoO2", "space_group": "Pbca", "share_of_atoms": 0.3, "formation_energy_eV_per_atom": -1.09, "structure_is_by_analogy": true}, {"formula": "Mg2B2O5", "space_group": "P2_1/c", "share_of_atoms": 0.3, "formation_energy_eV_per_atom": -2.85, "structure_is_from": "the Materials Project"}], "energy_above_that_mixture_meV_per_atom": 4}, "notes_on_the_results": {"notes": ["Through its 6 O, Mg shares corners with 6 B and 6 Po. Through its 3 O, B shares corners with 3 Mg and 3 Po. Through its 6 O, Po shares corners with 6 Mg and 6 B.", "The formation energy is relative to hcp Mg, α-rhombohedral B, simple cubic Po and O₂ molecules.", "The PoO₂ in the mixture lies 73 meV per atom below a measured form, which is in space group Fm-3m (COD 1534201).", "The relaxed crystal is itself among the listed phases, one built by analogy with a form of PbMgB₂O₆.", "No moments survive from a start with parallel spins.", "The band gap is indirect, from a point near k = (0.16, 0.2, 1.22) to the zone-boundary point k = (0.5, 0, 0.5). The least direct gap lies at a point near k = (0.15, 0.25, 1.08). Here k is in the reciprocal axes of the conventional cell."]}, "run_times": {"relaxation_and_ground_state": ["The learned potential PET-MAD, first guess at the structure, which DFT may not use (10 atoms): 13 s on 4 vCPUs (AMD EPYC).", "Our DFT code, r²SCAN single point, 3 runs (10 atoms): from 3 s (4×4×4 k-mesh) to 7 s (98 k-points, spin-polarised) on 4 vCPUs (AMD EPYC), summing to 14 s.", "Our DFT code, r²SCAN relaxation (10 atoms, 98 k-points, 10 steps): 35 s on 4 vCPUs (Intel Xeon).", "Our DFT code, r²SCAN single point with band energies, 3 runs (10 atoms, 98 k-points): from 4 s (bands at 19 k-points) to 16 s (bands at 140 k-points) on 4 vCPUs, summing to 28 s.", "Our DFT code, r²SCAN+SOC single point with band energies (10 atoms, 4×4×4 k-mesh, bands at 12 k-points): 16 s on 4 vCPUs (AMD EPYC).", "Our DFT code, r²SCAN+SOC single point with band energies (10 atoms, 4×4×4 k-mesh, with a search for the band edges over many further k-points): 79 s on 16 vCPUs (Intel Xeon).", "Together these used 28 vCPU-minutes."]}}